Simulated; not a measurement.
{"formula": "Ca3GaP3", "space_group": "Pnma", "property": "elastic stiffness", "method": {"name": "r²SCAN, from the stresses under strains of about 1% with the atoms relaxed, at 0 K", "program": "dft", "known_error": "In our tests of r²SCAN on semiconductors and insulators without moments, the bulk modulus was typically 6% from the measured one (167 crystals), and the shear modulus 4%, mostly too high (57)."}, "notes": ["The constants are the independent ones, in Voigt's notation, with x along a and y in the plane of a and b.", "The first three moduli are a polycrystal's, as Hill's means of Reuss's and Voigt's bounds, and they give the sound speeds and the Debye temperature. The hydrostatic bulk modulus is a single crystal's, in the limit of zero pressure. The minimum conductivity is Cahill's estimate of what vibrations alone would carry in the same solid fully disordered, at high temperature, and isn't the crystal's.", "An elastically stable crystal can still have unstable vibrations."], "caution": "The crystal's structure or ground state is in some doubt; see the notes after the results.", "structure": {"cell": {"a": 11.97, "b": 4.07, "c": 13.068}, "sites": [["Ca", "4c", 0.0692, 0.25, 0.1063], ["Ca", "4c", 0.2738, 0.25, 0.2881], ["Ca", "4c", 0.3549, 0.25, 0.0003], ["Ga", "4c", 0.0594, 0.25, 0.7024], ["P", "4c", 0.042, 0.25, 0.3503], ["P", "4c", 0.1005, 0.25, 0.8838], ["P", "4c", 0.2431, 0.25, 0.6251]], "relaxed_in": "r²SCAN", "starting_structure": "a calculated one from the Alexandria database"}, "values": {"bulk_modulus_GPa": 54.5, "shear_modulus_GPa": 35.6, "young_modulus_GPa": 87.7, "poisson_ratio": 0.23, "elastically_stable": true, "elastic_constants_GPa": {"C11": 84.8, "C12": 36.0, "C13": 32.1, "C22": 125, "C23": 30.9, "C33": 89.5, "C44": 40.5, "C55": 37.1, "C66": 36.0}, "density_g_per_cm3": 2.95, "hydrostatic_bulk_modulus_GPa": 53.8, "bulk_modulus_bounds_GPa": [53.8, 55.2], "shear_modulus_bounds_GPa": [35.2, 36.1], "universal_anisotropy_index": 0.16, "bulk_over_shear_modulus": 1.53, "young_moduli_along_x_y_z_GPa": [67.8, 106, 74.6], "linear_compressibilities_along_x_y_z_per_TPa": [7.35, 4.13, 7.11], "longitudinal_sound_speed_km_per_s": 5.88, "transverse_sound_speed_km_per_s": 3.47, "mean_sound_speed_km_per_s": 3.85, "debye_temperature_K": 404, "minimum_lattice_thermal_conductivity_W_per_m_K": 0.89}, "ground_state": {"method": "r²SCAN", "program": "dft", "energy_above_hull_meV_per_atom": 0, "magnetic_order": "none"}, "notes_on_the_results": {"notes": ["The remaining notes are on the crystal's structure and ground state.", "Learned potentials relaxed some other structures of this formula and put them higher, and DFT didn't calculate them, so one may still be lower.", "At its size, the gap in r²SCAN is typically 20 to 40% too narrow, by our tests, and can be under half the real one."]}, "run_times": {"this_property": ["r²SCAN relaxation in a fixed cell for the elastic constants, 7 runs (28 atoms, 90 k-points): from 28 s (3 steps) to 70 s (5 steps) on 16 vCPUs (AMD EPYC), summing to 6.4 min.", "r²SCAN single point for the elastic constants (28 atoms, 90 k-points): 16 s on 16 vCPUs (AMD EPYC).", "Together these used 1.8 vCPU-hours."]}}